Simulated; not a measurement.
{"formula": "Ti3Ni2Rh", "space_group": "P4/mmm", "property": "electric field gradients and quadrupole couplings", "method": {"name": "r²SCAN", "program": "our DFT code", "known_error": "In our tests on 74 crystals, none a known magnet or with a U, 83 quadrupole couplings lay typically 10% from the measured ones, but small ones can be far off, and in four salts with nearly degenerate d orbitals Fe's Mössbauer splittings were mostly 1.6 to 3 times too large."}, "notes": ["The gradients are for atoms at rest. Vzz is the tensor's principal value of largest size. A coupling is the size of eQVzz/h, for the isotope's tabulated quadrupole moment Q (Stone, IAEA, INDC(NDS)-0833, 2021). A site's number counts its element's sites in the structure's order.", "The gradient at Ni is less sure than the known error says. In our repeats of gradients over 0.3 × 10²¹ V/m² that passed our other checks, our DFT code's and VASP's sizes differed by over a quarter at 17 of 48 sites of Ni and 12 of 44 of Ir, against 4% of all others.", "The gradients are those of the magnetic state, whose order, uneven filling of the orbitals or slight distortion can give a site a gradient or an asymmetry that the structure's symmetry forbids. Where it makes a site's atoms differ, the largest is given. An NQR line leaves out the hyperfine field of that order, which would split it.", "The remaining notes are on the crystal's structure and ground state.", "r²SCAN can give a metal moments that are too large, or that the real one lacks, and can choose the wrong order."], "caution": "Some of these results are doubtful; see the notes after them.", "structure": {"cell": {"a": 2.994, "c": 9.31}, "sites": [["Ti", "1a", 0, 0, 0], ["Ti", "2g", 0, 0, 0.3244], ["Ni", "2h", 0.5, 0.5, 0.1813], ["Rh", "1d", 0.5, 0.5, 0.5]], "relaxed_in": "r²SCAN", "starting_structure": "a calculated one from the Alexandria database"}, "values": {"sites": {"Ti1": {"Vzz_1e21_V_per_m2": -0.42, "asymmetry": 0.0, "Vzz_axis": "along c (towards a neighbouring Ti)", "isotope": "49Ti", "quadrupole_coupling_size_MHz": 2.48, "highest_NQR_line_MHz": 0.531}, "Ti2": {"Vzz_1e21_V_per_m2": 0.41, "asymmetry": 0.0, "Vzz_axis": "along c", "isotope": "49Ti", "quadrupole_coupling_size_MHz": 2.44, "highest_NQR_line_MHz": 0.524}, "Ni": {"Vzz_1e21_V_per_m2": 0.58, "asymmetry": 0.0, "isotope": "61Ni", "quadrupole_coupling_size_MHz": 2.28, "highest_NQR_line_MHz": 1.14}, "Rh": {"Vzz_1e21_V_per_m2": -2.32, "asymmetry": 0.0}}}, "ground_state": {"method": "r²SCAN", "program": "our DFT code", "energy_above_hull_meV_per_atom": 66, "magnetic_order": "ferromagnetic", "kind_of_order_is_decided_in_this_method": false}, "notes_on_the_results": {"notes": ["At Ni and Rh, a coarser mesh of k-points may change the gradient by up to a quarter, or by 0.04 × 10²¹ V/m² where it is small.", "The remaining notes are on the crystal's structure and ground state.", "The magnetic order is undecided, since the lowest states are too close to rank with confidence."]}, "run_times": {"this_property": ["Our DFT code, r²SCAN single point with electric field gradients, 2 runs (6 atoms, spin-polarised): 32 s (2,250 k-points) and 86 s (4,704 k-points) on 16 vCPUs (Intel Xeon)."]}}